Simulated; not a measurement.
{"formula": "Cu2O", "space_group": "Pn-3m", "property": "point defect", "of": {"defect": "Mn on Cu's site"}, "method": {"name": "DD-RSH-CAM supercell at one k-point, with the atoms relaxed from where r²SCAN left them after a search in PBEsol, and corrected for its size, with r²SCAN's changes of energy in a larger supercell of 120 atoms", "program": "VASP 6.6.1, with our DFT code for the band gap and the permittivities, and pydefect 0.10.1 for the correction", "known_error": "Only four levels of V to Ni in semiconductors were checked, which were 0.5 eV from measured ones on average and up to 1.2; those tests had no larger supercell and no relaxation in the hybrid."}, "notes": ["Only the nearest neighbours are listed, so longer bonds may be left out.", "The remaining notes are on the crystal's structure and ground state.", "r²SCAN binds monovalent Cu in oxides too weakly against divalent Cu and the metal, by about 0.1 eV for each Cu atom in our test against measurement. So it makes Cu₂O unstable against CuO and Cu, though the real one is stable.", "r²SCAN puts Cu's and Ag's filled d levels too high, so such a compound's gap is typically 0.8 to 1.5 eV too narrow, and can close."], "caution": "Some of these results are doubtful; see the notes after them.", "structure": {"origin_choice": 2, "cell": {"a": 4.246}, "sites": [["Cu", "4b", 0, 0, 0], ["O", "2a", 0.25, 0.25, 0.25]], "relaxed_in": "r²SCAN", "starting_structure": "a measured one from the Crystallography Open Database"}, "values": {"host_band_gap_eV": 2.36, "stable_charges": [1, 0], "further_charges_may_be_stable": true, "transition_levels": [{"charges": "+1/0", "above_valence_band_eV": 2.17, "below_conduction_band_eV": 0.19}], "capture_of_a_carrier": {"charge_before": 0, "captures": "hole", "zero_phonon_line_eV": 2.17, "relaxation_energy_eV": 0.08, "mean_phonon_energy_meV": null, "huang_rhys_factor": null, "classical_barrier_to_nonradiative_capture_eV": null, "emission_peak_if_radiative_eV": 2.09, "emission_width_at_300_K_eV": 0.15}}, "ground_state": {"method": "r²SCAN", "program": "our DFT code", "energy_above_hull_meV_per_atom": 27, "magnetic_order": "none"}, "notes_on_the_results": {"notes": ["Charges from +4 to 0 were calculated, in a supercell of 54 atoms whose images lie 9.5 Å apart. There, at one mean-value k-point, away from Γ, VASP relaxed 23 defect structures with PBEsol, and then, with r²SCAN, the best at each charge that the defect held. A relaxation stops, often at its first step in the second functional, once it is predicted to gain under 4 meV more in the first or 8 meV in the second, and that gain is counted. One that runs out of steps may have up to 50 meV left. The size correction (after Kumagai and Oba) uses a static permittivity of 9.2.", "VASP then relaxed the perfect cell and three of the defect's structures in DD-RSH-CAM, on the same lattice. The perfect cell's atoms hardly moved. The valence-band top is the perfect cell's highest level, moved by r²SCAN's step from its k-point to the true top, and the gap of 2.4 eV is DD-RSH-CAM's by our DFT code. DD-RSH-CAM's share of exact exchange falls from 100% at short range to 12% at long range, which is the inverse of the crystal's electronic permittivity, and is half way between at 0.4 Å. In our tests DD-RSH-CAM gives Cu₂O its measured gap, but makes those of CuCl, CuBr and CuI 0.5 to 0.8 eV too wide.", "With r²SCAN, VASP also relaxed the states that are stable or nearly so in a larger supercell, of 120 atoms whose images lie 12.7 Å apart, and corrected them likewise. That changed their energies by +0.01 eV at +1 and −0.04 eV at 0. DD-RSH-CAM wasn't run in that cell, and its energies at those charges are given the same changes.", "As the Fermi level rises through the gap, the defect's charge goes from +1 to 0. (+1/0) lies 2.17 eV above the valence-band top and 0.19 eV below the conduction-band bottom. No negative state was found to be stable in the gap.", "Counting from the valence-band top, the study from r²SCAN's energies, in HSE06's gap of 2.0 eV, has (+1/0) at 1.44 eV. That puts (+1/0) 0.59 eV below HSE06's conduction-band bottom.", "At a charge of +1, with five unpaired electrons and 40% of the atoms' spin on one Mn, it has 2 O at 1.92 Å, where Cu had 2 O at 1.84 Å. At a charge of 0, with four unpaired electrons and 70% of the atoms' spin on one Mn, it has 2 O at 1.93 Å, where Cu had 2 O at 1.84 Å.", "The defect's own relaxation in DD-RSH-CAM gained 0.19 eV at +2, 0.03 eV at +1 and 0.08 eV at 0.", "At a charge of 0 the defect can capture a hole from the valence-band top, which frees 2.17 eV. The atoms then move, by 1.6 amu^½ Å in mass-weighted distance, and give 0.08 eV to phonons, so the emission peaks at 2.09 eV. Of that relaxation, 0.02 eV is the correction for the cell's size, mostly for the ions' polarisation beyond it. The motion and its forces are only those within the cell. They relax too little within the cell for the phonons' energy to be told from noise, but by a classical estimate the band is 0.15 eV wide at half its height at 300 K. As it came, that energy is 51 meV, for a Huang–Rhys factor of 1.5, which is only for information. The two states' parabolas cross 14.0 eV up, which is the classical barrier to capture without light. Any error in DD-RSH-CAM's gap passes into these energies. This isn't the light of a transition within Mn's own d or f shells, which wasn't calculated. With so little relaxation the barrier can't be told from noise either. This hybrid's light wasn't checked against measurement.", "Where Mn has a partly filled d or f shell, its levels are less sure, since its starting structures and spins are r²SCAN's, and a hybrid too can misplace such a shell. No run was made at a negative charge, since the search stops where PBEsol shows no level of the defect's own for more electrons, so such a state isn't ruled out."]}, "run_times": {"this_property": ["Our DFT code, r²SCAN DFPT permittivity and Born charges with their ground state (6 atoms, 500 k-points, 500-point k-mesh for the density and further k-points of its own for the field's response): 26 s on 4 vCPUs (AMD EPYC).", "Our DFT code, RPA@r²SCAN dielectric matrix at one q-point with its ground state (6 atoms, 2×2×2 k-mesh, 687 empty bands, 150 eV screening cutoff): 6 s on 4 vCPUs (AMD EPYC).", "Our DFT code, DD-RSH-CAM single point (6 atoms, 256 k-points): 19 s on 16 vCPUs (AMD EPYC).", "Our DFT code, r²SCAN single point (6 atoms, 108 k-points): 4 s on 4 vCPUs (AMD EPYC).", "Our DFT code, HSE06 single point (6 atoms, 256 k-points): 11 s on 16 vCPUs (AMD EPYC).", "Our DFT code, r²SCAN single point with band energies (6 atoms, 256 k-points, bands at 4 k-points): 6 s on 4 vCPUs (AMD EPYC).", "Our DFT code, r²SCAN DFPT Γ-point phonons, permittivity and Born charges with their ground state (6 atoms, 500 k-points, 500-point k-mesh for the density and further k-points of its own for the field's response): 13 s on 16 vCPUs (AMD EPYC).", "pydefect, finite-size charge corrections, 25 runs: 1 to 3 s each on 4 vCPUs, summing to 51 s.", "Its runs, timed or not, include those on the perfect crystal, and the semilocal search for the defect's structures."]}}